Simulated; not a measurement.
{"defect": "Ga in place of As (an antisite)", "place": "1.5 Å into the GaAs from interface 2, the lower As-terminated (001) face of GaAs under Al₂O₃", "stack": "Al₂O₃ on As-terminated GaAs(001)", "series": ["Ga on the As site of GaAs in a stack of Al₂O₃ on As-terminated GaAs(001), by its depth at interface 2, the lower As-terminated (001) face of GaAs under Al₂O₃"], "model": "The clean cell has 242 atoms and is 11.3 × 11.3 Å in the plane. It repeats 19 Å of GaAs and 12 Å of amorphous Al₂O₃, with no vacuum. The cell is a periodic stack of 19 Å of GaAs(001), at its own r²SCAN lattice in the plane, and 12 Å of amorphous Al₂O₃, of about 3.1 g/cm³. The channel's two faces have 12 As–Al and 4 As–H bonds, and 4 As–As between their own atoms. The film has just enough oxygen to close every shell. The learned potentials NEP89 and PET-MAD melted the film and cooled it over about 110 ps, with restraints that kept the faces' chosen bonds, the layers and a small dipole, and kept it from crystallising. It was chosen from several such quenches for a clean gap and a weak field in the channel, in r²SCAN. r²SCAN made and undid 24 defects in it, to let it settle, and relaxed its atoms and its period. A real interface has many local structures, and this is only one model. Its faces' As was allowed to bond to the film's metal but not to O, which sets a large dipole. Eight As atoms there are threefold. In HSE06 the film's bands, and probably its defects' levels with them, lie 1.0 eV lower against the channel than on a cation-terminated (001) face, and the barrier for electrons is 0.4 eV in place of 1.4. Measured barriers are nearer the latter.", "method": "Plane-wave PAW DFT in our DFT code, with waves that fade out about a cutoff of 510 eV and end at 561, the one k-point (¼, ¼, ¼) and 0.01 eV of Gaussian smearing. The meta-GGA r²SCAN and the screened hybrid HSE06 each relaxed all the atoms, at a fixed lattice. The learned potential PET-MAD, which knows no charge, relaxed 96 starts near this site and proposed 28 forms. Rough neutral single points, and then the relaxed states' orbitals, suggested which charges could be stable with the Fermi level between about -1.6 and 1.8 eV on HSE06's scale below. No charge past ±4 was tried, nor past ±2 in a cell that differs from the clean one only by an O atom or an added H. r²SCAN relaxed the likeliest forms, and some that were built by rule, with the charge +4, +3, +2, +1, 0, −1 or −2. In each charge that it held, it also relaxed any new form among the lowest two that another learned potential found from those forms and 32 or more distortions. That search had two rounds, whose starts and forms are counted together, repeats included. The second had more and other distortions, and handed up to twice as many forms to r²SCAN. In the end each charge's Gaussian was moved across the layers from the defect's centre, by its fitted dipole over that charge and by 4 Å at most. The dipole was fitted again there, and that correction is the one used unless it gave a lower energy. The forms were then ranked again. HSE06 relaxed the lowest of them and further starts, with the charge +2, +1, 0, −1 or −2. Each charge's lowest state was then solved again, in every functional, with a free spin and a search for lower electronic states. A charge counts only if it stays at the defect. Its periodic images are removed by this study's own solution of Komsa and Pasquarello's model, with a Gaussian charge and a fitted dipole between layers of calculated permittivity, lined up at the far atoms. As a check, HSE06 relaxed each state again in a cell of twice the area, without that search. A layer's band edges are calculated apart, in the same functional on a k-mesh, and lined up by the potential at its inner atoms. They are the bulk material's, and lack a thin layer's confinement, though a monolayer's are those of the lone sheet. A crystal's have r²SCAN's shift from spin–orbit coupling, which nothing else has, and a glass's lie in the tails of its bands. No energy has vibrations or temperature.", "known_errors": "Against 10 measured levels of dangling bonds at Si and SiC under SiO₂, HSE06 was 0.58 eV off on average (28% of the gap). That failed our check, as it did no better between like cases than predicting no change. On Si its +1/0 levels were on average 0.31 eV too low (28%), and its 0/−1 levels 0.13 eV too high (12%). On SiC those of a C adatom over a second-layer C, which may not be the measured centre, were 2.01 eV too high (62%). Against 46 measured levels of main-group defects in bulk crystals, placed in the middle of such stacks' channels, HSE06 gave a value for 43, and was 0.13 eV off on average (7% of the gap). That missed our marks, but beat predicting no change between like cases. Against 24 measured levels of transition metals placed likewise, HSE06 was 0.18 eV off on average (13% of the gap). That passed our check. Against 9 measured levels in insulators, which are less surely assigned, HSE06 gave a value for 7, and was 0.54 eV off on average (8% of the insulator's calculated gap), mostly too low. That missed our marks, but beat predicting no change between like cases. Against 36 measured valence offsets at insulators, HSE06 was 0.73 eV off on average (36% of their size), mostly too low. That missed our marks, but beat predicting no change between like cases. HSE06's isotropic hyperfine couplings were a median of 22% from 9 measured ones. That missed our marks, but beat predicting no change between like cases. This stack's HSE06 barrier for holes from GaAs into amorphous Al₂O₃, as a mean over its interfaces, is 1.01 eV (36%) over the median of 3 laboratories' measurements, which span 0.7 eV. This stack's HSE06 barrier for electrons from the valence edge of GaAs into amorphous Al₂O₃, as a mean over its interfaces, is 1.87 eV (54%) under the median of 2 laboratories' measurements. A 4×4 k-mesh moved r²SCAN's formation energies of seven defects by up to 0.03 eV (about 1%) in a stack on Si that is 12 Å wide, and a Si vacancy's by 0.18 eV (about 5%) in one of 11 Å. The search for forms had one round unless the method says two, and it can miss a lower one, above all in a glass. After one round, a harder search put some charge over 0.1 eV lower in r²SCAN in 18 of 70 random defects, by 0.55 eV on average (19% of those formation energies) and up to 1.3. After two, a third round did so in 8 of 50 others, by 0.47 eV on average (23% of those formation energies) and up to 1.0. A state with fewer than two unpaired electrons had our DFT code's light search for lower electronic states, and its standard one lowered none of 180 such states. In 139 defects, VASP's r²SCAN levels on the same structures differed by 0.02 eV on average (0.8% of the first layer's HSE06 gap).", "notes": ["In HSE06 these atoms have left their sites in the clean stack, by up to 2.4 Å: in charge +2, Ga243 and Ga9; in charge +1 and 0, Ga243. The energies and levels of such a charge include that rearrangement.", "A cell of twice the area moves HSE06's energy of charge +2 by +0.17 eV, so the values aren't converged to better than that."], "conventions": "Edges, levels and orbitals count from each functional's own valence edge of GaAs, where that layer comes nearest to the defect. A formation energy has the Fermi level there, and exchanges atoms with α-Ga and grey As. A solid element has its r²SCAN structure, with rVV10 for As, a dense k-mesh, and no spin unless it's Cr, Mn, Fe, Co or Ni. A hybrid's energy for a metal is a doubtful zero, as the program often warned there of an unstable state, and its search lowered Co and Ni by 0.1 to 0.3 eV an atom. Atoms keep their numbers in the clean stack. The near atoms' places count from the defect's centre, with z across the layers. Each is at its periodic image nearest that, so a bond may cross the cell's edge. An IAO charge is an atom's charge in our DFT code's intrinsic atomic orbitals. A distortion includes any shift of whole layers against each other, which so small a cell can exaggerate.", "the_site_in_the_clean_stack_in_HSE06": {"atoms": [{"atom": "As1", "bonds_angstrom": ["Al 2.504", "Ga 2.520", "As 2.531", "Ga 2.678"], "bond_angles_degrees": [99.3, 100.1, 102.7, 103.8, 108.8, 140.1], "iao_charge": -0.12}]}, "band_edges_eV": {"HSE06": {"GaAs": {"valence": 0.0, "conduction": 1.25}, "amorphous Al₂O₃": {"valence": -3.65, "conduction": 1.79}}, "HISS": {"GaAs": {"valence": 0.0, "conduction": 1.62}, "amorphous Al₂O₃": {"valence": -4.23, "conduction": 2.28}}, "TASK": {"GaAs": {"valence": 0.0, "conduction": 1.56}, "amorphous Al₂O₃": {"valence": -3.37, "conduction": 2.75}}, "r²SCAN": {"GaAs": {"valence": 0.0, "conduction": 0.85}, "amorphous Al₂O₃": {"valence": -3.06, "conduction": 1.31}}, "G₀W₀ from HSE06, in the bulk crystal, on HSE06's scale, with no like correction to the defect's levels": {"known_error": "G₀W₀'s edges aren't shown to be better than the hybrids'. It has no vertex terms or vibrations, its gap of Si is 1.41 eV, or 26% over the 1.12 measured at room temperature, and a start from r²SCAN made seven crystals' gaps 6 to 15% narrower.", "GaAs": {"valence": -0.58, "conduction": 0.91}}}, "lowest held charges as the Fermi level rises through the gap of GaAs": {"HSE06": ["+2", "0", "−1", "−2"], "HISS": ["+2", "0", "−1", "−2"], "TASK": ["+1", "0", "−1", "−2"], "r²SCAN": ["+1", "0", "−1", "−2"]}, "charge_transition_levels": [{"charges": "+2/+1", "eV": {"HSE06": 0.3, "HISS": 0.5, "TASK": -0.07, "r²SCAN": -0.05}, "against GaAs": {"in the gap": ["HSE06", "HISS"], "under the valence edge": ["TASK", "r²SCAN"]}, "in_HSE06": {"both_charges_can_be_the_lowest": false, "mass_weighted_distortion_angstrom_root_u": 23.2, "note": "The two charges differ in their bonds, so the distortion and any relaxation energy include that rebonding, which may have a barrier.", "from the edges of GaAs, eV": {"over_valence": 0.3, "under_conduction": 0.95}, "from the edges of amorphous Al₂O₃, eV": {"over_valence": 3.94, "under_conduction": 1.49}, "eV in a cell of twice the area": 0.25}}, {"charges": "+2/0", "eV": {"HSE06": 0.27, "HISS": 0.43, "TASK": 0.01, "r²SCAN": 0.01}, "against GaAs": {"in the gap": ["HSE06", "HISS", "TASK", "r²SCAN"]}, "in_HSE06": {"both_charges_can_be_the_lowest": true, "mass_weighted_distortion_angstrom_root_u": 24.0, "note": "The two charges differ in their bonds, so the distortion and any relaxation energy include that rebonding, which may have a barrier.", "from the edges of GaAs, eV": {"over_valence": 0.27, "under_conduction": 0.98}, "from the edges of amorphous Al₂O₃, eV": {"over_valence": 3.92, "under_conduction": 1.52}, "eV in a cell of twice the area": 0.18}}, {"charges": "+1/0", "eV": {"HSE06": 0.25, "HISS": 0.36, "TASK": 0.09, "r²SCAN": 0.07}, "against GaAs": {"in the gap": ["HSE06", "HISS", "TASK", "r²SCAN"]}, "in_HSE06": {"both_charges_can_be_the_lowest": false, "mass_weighted_distortion_angstrom_root_u": 3.9, "that without the shift of the whole GaAs against the rest": 3.3, "from the edges of GaAs, eV": {"over_valence": 0.25, "under_conduction": 1.0}, "from the edges of amorphous Al₂O₃, eV": {"over_valence": 3.9, "under_conduction": 1.54}, "at the fixed atoms of charge +1": {"vertical_level_eV": 0.61, "relaxation_energy_eV": 0.36}, "at the fixed atoms of charge 0": {"vertical_level_eV": 0.07, "relaxation_energy_eV": 0.18}, "eV in a cell of twice the area": 0.12}}, {"charges": "0/−1", "eV": {"HSE06": 0.68, "HISS": 0.83, "TASK": 0.27, "r²SCAN": 0.36}, "against GaAs": {"in the gap": ["HSE06", "HISS", "TASK", "r²SCAN"]}, "in_HSE06": {"both_charges_can_be_the_lowest": true, "mass_weighted_distortion_angstrom_root_u": 18.0, "note": "The two charges differ in their bonds, so the distortion and any relaxation energy include that rebonding, which may have a barrier.", "from the edges of GaAs, eV": {"over_valence": 0.68, "under_conduction": 0.57}, "from the edges of amorphous Al₂O₃, eV": {"over_valence": 4.33, "under_conduction": 1.11}, "at the fixed atoms of charge −1": {"vertical_level_eV": 0.22, "relaxation_energy_eV": 0.46}, "eV in a cell of twice the area": 0.72}}, {"charges": "−1/−2", "eV": {"HSE06": 0.87, "HISS": 1.04, "TASK": 0.83, "r²SCAN": 0.65}, "against GaAs": {"in the gap": ["HSE06", "HISS", "TASK", "r²SCAN"]}, "in_HSE06": {"both_charges_can_be_the_lowest": true, "mass_weighted_distortion_angstrom_root_u": 3.5, "from the edges of GaAs, eV": {"over_valence": 0.87, "under_conduction": 0.38}, "from the edges of amorphous Al₂O₃, eV": {"over_valence": 4.52, "under_conduction": 0.92}, "at the fixed atoms of charge −1": {"vertical_level_eV": 1.18, "relaxation_energy_eV": 0.31}, "at the fixed atoms of charge −2": {"vertical_level_eV": 0.57, "relaxation_energy_eV": 0.3}, "eV in a cell of twice the area": 0.82}}], "U = E(q+1) + E(q−1) − 2E(q), in eV, by q": {"+1": {"HSE06": -0.05, "HISS": -0.13, "TASK": 0.16, "r²SCAN": 0.12}, "0": {"HSE06": 0.44, "HISS": 0.46, "TASK": 0.18, "r²SCAN": 0.29}, "−1": {"HSE06": 0.19, "HISS": 0.22, "TASK": 0.56, "r²SCAN": 0.3}}, "charge_states": [{"charge": "+2", "formation_energy_eV": {"HSE06": 0.61, "HISS": 0.32, "r²SCAN": 1.14}, "in_HSE06": {"net_spin_moment_mu_B": 0, "atoms": [{"atom": "Ga243", "bonds_angstrom": {"As17": 2.515, "As2": 2.544, "As6": 2.579, "Ga10": 2.713, "Ga9": 2.729}, "iao_charge": 0.03}, {"atom": "As6", "bonds_angstrom": {"Ga9": 2.36, "Al180": 2.537, "Ga243": 2.579}, "bond_angles_degrees": [66.9, 109.9, 118.4], "iao_charge": -0.21, "iao_charge_in_the_clean_stack": -0.33}, {"atom": "Ga16", "bonds_angstrom": {"As7": 2.423, "As24": 2.436, "As21": 2.438}, "bond_angles_degrees": [104.3, 113.9, 128.1], "iao_charge": 0.22, "iao_charge_in_the_clean_stack": 0.1}, {"atom": "Ga9", "bonds_angstrom": {"As6": 2.36, "As8": 2.453, "As22": 2.455, "Ga243": 2.729}, "bond_angles_degrees": [60.4, 93.6, 98.3, 110.4, 134.5, 150.6], "iao_charge": 0.13, "iao_charge_in_the_clean_stack": 0.11}, {"atom": "As17", "bonds_angstrom": {"Ga26": 2.433, "Ga12": 2.449, "Ga27": 2.455, "Ga243": 2.515}, "bond_angles_degrees": [82.0, 103.9, 105.0, 106.6, 114.4, 141.7], "iao_charge": -0.11, "iao_charge_in_the_clean_stack": -0.09}, {"atom": "O132", "bonds_angstrom": {"Al141": 1.794, "Al162": 1.835, "Al231": 1.882}, "bond_angles_degrees": [103.8, 121.8, 134.4], "iao_charge": -0.89, "iao_charge_in_the_clean_stack": -0.92}, {"atom": "Al174", "bonds_angstrom": {"O205": 1.745, "O175": 1.772, "O147": 1.777, "O203": 1.845}, "bond_angles_degrees": [93.6, 101.8, 105.1, 111.5, 113.8, 130.7], "iao_charge": 1.37, "iao_charge_in_the_clean_stack": 1.34}], "new_bonds_angstrom": {"As2–Ga243": 2.54, "As6–Ga243": 2.58, "As8–Ga9": 2.45, "Ga9–Ga243": 2.73, "Ga10–Ga243": 2.71, "As17–Ga243": 2.51, "O132–Al162": 1.83}, "broken_bonds_angstrom": {"As6–Ga16": 3.73, "Ga9–As17": 4.29, "O132–Al174": 2.75}, "largest_move_of_a_host_atom_angstrom": {"within 5 Å": 1.7, "beyond": 1.11}, "included_correction_for_periodic_images_eV": 0.21, "near_atoms_angstrom": {"Ga243": [-0.52, 0.83, 0.34], "Ga10": [0.58, -1.54, 1.07], "As2": [1.64, 1.98, -0.37], "Ga9": [-2.82, -0.63, 0.12], "As6": [-2.76, 1.58, -0.71], "As17": [-0.56, 2.15, 2.48], "As18": [2.19, -0.57, 2.65], "O158": [0.87, -0.72, -3.31], "Ga13": [3.35, 0.89, 1.07], "Al214": [0.03, 0.84, -3.73], "O196": [-0.64, 2.34, -3.13], "Ga12": [0.68, 3.76, 1.1], "O225": [-1.83, 0.16, -3.62], "As19": [-0.53, -3.37, 2.36], "Ga26": [0.81, 0.88, 4.03], "As22": [-3.46, -0.64, 2.49], "Al162": [0.07, -2.27, -3.69], "H107": [-1.95, 3.87, -0.16], "Al180": [-2.47, 1.93, -3.2], "As8": [-3.32, -3.01, -0.18], "Ga27": [-2.03, 3.56, 3.84], "As21": [5.02, 2.22, 2.3], "O132": [-0.07, -2.28, -5.52], "Al231": [1.07, -0.88, -6.06], "Ga16": [-5.05, 3.91, 1.08], "As24": [-3.39, 5.08, 2.43], "O175": [2.32, -2.31, -6.21], "Al141": [-1.01, -3.25, -6.7], "O147": [1.42, -5.27, -5.29], "Al174": [1.86, -4.0, -6.46], "As7": [5.44, 5.61, -0.43], "O203": [0.32, -4.22, -7.45], "O205": [3.26, -4.63, -7.3]}}, "change of HSE06's formation energy in a cell of twice the area, eV": 0.17, "higher_forms_without_the_electronic_search": {"HSE06": [{"eV_higher": 0.16, "net_spin_moment_mu_B": 0, "new_bonds_angstrom": {"As2–Ga243": 2.48, "Ga9–Ga243": 2.75, "Ga10–Ga243": 2.64, "O132–Al162": 1.84}, "broken_bonds_angstrom": {"O132–Al174": 2.72}}], "r²SCAN": [{"eV_higher": 0.04, "net_spin_moment_mu_B": 0, "new_bonds_angstrom": {"As8–Ga243": 2.51, "Ga9–Ga243": 2.64, "Ga10–Ga243": 2.69, "O132–Al162": 1.84}, "broken_bonds_angstrom": {"O132–Al174": 2.75}}]}}, {"charge": "+1", "formation_energy_eV": {"HSE06": 0.91, "HISS": 0.82, "r²SCAN": 1.09}, "in_HSE06": {"net_spin_moment_mu_B": 1, "atoms": [{"atom": "Ga243", "bonds_angstrom": {"As2": 2.515, "Ga10": 2.532, "Ga9": 2.542}, "bond_angles_degrees": [113.6, 116.6, 118.5], "iao_charge": 0.14}, {"atom": "O132", "bonds_angstrom": {"Al141": 1.792, "Al162": 1.848, "Al231": 1.869}, "bond_angles_degrees": [103.7, 122.0, 134.1], "iao_charge": -0.89, "iao_charge_in_the_clean_stack": -0.92}, {"atom": "Al174", "bonds_angstrom": {"O205": 1.75, "O175": 1.768, "O147": 1.77, "O203": 1.847}, "bond_angles_degrees": [94.0, 101.5, 105.2, 110.8, 113.4, 131.4], "iao_charge": 1.37, "iao_charge_in_the_clean_stack": 1.34}], "new_bonds_angstrom": {"As2–Ga243": 2.52, "Ga9–Ga243": 2.54, "Ga10–Ga243": 2.53, "O132–Al162": 1.85}, "broken_bonds_angstrom": {"O132–Al174": 2.72}, "largest_move_of_a_host_atom_angstrom": {"within 5 Å": 1.06, "beyond": 0.39}, "hirshfeld_spins": {"Ga243": 0.22, "Ga9": 0.13, "Ga10": 0.12, "As6": 0.09}, "hyperfine_couplings_MHz": [{"atom": "Ga10", "isotope": "Ga-69", "isotropic": 259.9, "principal_values": [217.0, 219.9, 342.8]}, {"atom": "Ga243", "isotope": "Ga-69", "isotropic": -130.4, "principal_values": [-219.3, -209.8, 38.0]}, {"atom": "As17", "isotope": "As-75", "isotropic": 62.1, "principal_values": [40.1, 42.3, 103.9]}, {"atom": "Ga9", "isotope": "Ga-69", "isotropic": -49.2, "principal_values": [-94.4, -93.1, 39.8]}], "localised_orbitals": [{"eV": 0.52, "spin": "down", "filling": 0.0, "share_on_the_near_atoms": 0.71, "largest_shares": {"Ga243": 0.2, "Ga9": 0.12, "Ga10": 0.12, "As6": 0.08}}, {"eV": 1.41, "spin": "up", "filling": 0.0, "share_on_the_near_atoms": 0.54, "largest_shares": {"Ga243": 0.23, "O158": 0.04}}], "included_correction_for_periodic_images_eV": 0.07, "near_atoms_angstrom": {"Ga243": [0.09, 0.12, 0.1], "Ga10": [1.01, -2.01, 1.13], "Ga9": [-2.18, 0.9, 0.96], "As2": [1.84, 1.85, -0.39], "As17": [-0.59, 2.17, 2.46], "O158": [0.78, -0.69, -3.24], "As18": [2.31, -0.6, 2.64], "Al214": [-0.16, 0.83, -3.63], "Ga12": [0.73, 3.63, 0.99], "Ga13": [3.58, 0.82, 1.1], "O196": [-0.79, 2.35, -3.0], "O225": [-1.99, 0.22, -3.43], "Ga26": [0.83, 0.81, 3.97], "As8": [-2.94, -2.91, -0.38], "H107": [-1.9, 3.69, -0.25], "As22": [-3.34, -0.6, 2.5], "As19": [-0.51, -3.52, 2.3], "Al162": [0.05, -2.28, -3.63], "O132": [-0.09, -2.29, -5.47], "Al231": [1.0, -0.86, -6.01], "O175": [2.28, -2.29, -6.2], "Al141": [-1.05, -3.24, -6.65], "O147": [1.39, -5.25, -5.25], "Al174": [1.82, -3.99, -6.42], "O203": [0.28, -4.2, -7.42], "O205": [3.21, -4.61, -7.28]}}, "change of HSE06's formation energy in a cell of twice the area, eV": 0.12, "higher_forms_without_the_electronic_search": {"r²SCAN": [{"eV_higher": 0.06, "net_spin_moment_mu_B": 1, "new_bonds_angstrom": {"As8–Ga243": 2.54, "Ga9–Ga243": 2.53, "Ga10–Ga243": 2.54, "O132–Al162": 1.85}, "broken_bonds_angstrom": {"O132–Al174": 2.74}}, {"eV_higher": 0.19, "net_spin_moment_mu_B": 1, "new_bonds_angstrom": {"As8–Ga243": 2.55, "Ga9–Ga243": 2.54, "Ga10–Ga243": 2.72, "Al162–Ga243": 2.57}}, {"eV_higher": 0.3, "net_spin_moment_mu_B": 1, "new_bonds_angstrom": {"As2–Ga243": 2.56, "As8–Ga9": 2.75, "Ga9–Ga243": 2.48, "Ga10–Ga243": 2.54, "As17–Ga243": 2.61, "O132–Al162": 1.85}, "broken_bonds_angstrom": {"Ga9–As17": 3.71, "O132–Al174": 2.74}}]}}, {"charge": "0", "formation_energy_eV": {"HSE06": 1.15, "HISS": 1.18, "r²SCAN": 1.16}, "in_HSE06": {"net_spin_moment_mu_B": 0, "atoms": [{"atom": "Ga243", "bonds_angstrom": {"Ga9": 2.417, "Ga10": 2.434, "As2": 2.557}, "bond_angles_degrees": [108.8, 115.1, 121.9], "iao_charge": 0.06}, {"atom": "O132", "bonds_angstrom": {"Al141": 1.79, "Al162": 1.853, "Al231": 1.867}, "bond_angles_degrees": [103.6, 122.5, 133.7], "iao_charge": -0.89, "iao_charge_in_the_clean_stack": -0.92}, {"atom": "Al174", "bonds_angstrom": {"O205": 1.752, "O147": 1.765, "O175": 1.766, "O203": 1.849}, "bond_angles_degrees": [94.1, 101.3, 105.3, 110.3, 113.1, 131.9], "iao_charge": 1.37, "iao_charge_in_the_clean_stack": 1.34}], "new_bonds_angstrom": {"As2–Ga243": 2.56, "Ga9–Ga243": 2.42, "Ga10–Ga243": 2.43, "O132–Al162": 1.85}, "broken_bonds_angstrom": {"O132–Al174": 2.71}, "largest_move_of_a_host_atom_angstrom": {"within 5 Å": 1.03, "beyond": 0.41}, "localised_orbitals": [{"eV": 0.17, "spin": "both", "filling": 1.0, "share_on_the_near_atoms": 0.52, "largest_shares": {"Ga243": 0.16, "Ga9": 0.1, "Ga10": 0.09, "As6": 0.08}}], "included_correction_for_periodic_images_eV": -0.06, "near_atoms_angstrom": {"Ga243": [0.0, 0.0, 0.0], "Ga9": [-2.12, 0.87, 0.76], "Ga10": [1.03, -1.96, 1.02], "As2": [1.81, 1.76, -0.41], "As17": [-0.61, 2.15, 2.43], "O158": [0.75, -0.68, -3.23], "As18": [2.33, -0.63, 2.62], "Al214": [-0.19, 0.83, -3.61], "Ga12": [0.74, 3.57, 0.98], "Ga13": [3.58, 0.81, 1.09], "O196": [-0.83, 2.36, -3.0], "O225": [-2.01, 0.21, -3.44], "Ga26": [0.84, 0.81, 3.91], "As22": [-3.28, -0.57, 2.43], "As8": [-2.91, -2.92, -0.39], "H107": [-1.91, 3.68, -0.24], "As19": [-0.45, -3.51, 2.27], "Al162": [0.03, -2.28, -3.61], "O132": [-0.09, -2.29, -5.46], "Al231": [0.99, -0.86, -5.98], "O175": [2.27, -2.29, -6.19], "Al141": [-1.06, -3.24, -6.63], "O147": [1.38, -5.24, -5.24], "Al174": [1.81, -3.98, -6.4], "O203": [0.27, -4.2, -7.4], "O205": [3.19, -4.61, -7.27]}}, "change of HSE06's formation energy in a cell of twice the area, eV": 0.0, "higher_forms_without_the_electronic_search": {"HSE06": [{"eV_higher": 0.11, "net_spin_moment_mu_B": 0, "new_bonds_angstrom": {"As8–Ga243": 2.56, "Ga9–Ga243": 2.43, "Ga10–Ga243": 2.44, "O132–Al162": 1.85, "Al173–O215": 2.17, "O198–Al224": 2.08}, "broken_bonds_angstrom": {"O132–Al174": 2.75, "O148–Al214": 2.61, "Al180–O194": 2.79, "Al180–O215": 3.22}}, {"eV_higher": 0.15, "net_spin_moment_mu_B": 0, "new_bonds_angstrom": {"As8–Ga243": 2.54, "Ga9–Ga243": 2.57, "Ga10–Ga243": 2.76, "Al162–Ga243": 2.56}}], "r²SCAN": [{"eV_higher": 0.06, "net_spin_moment_mu_B": 0, "new_bonds_angstrom": {"As8–Ga243": 2.56, "Ga9–Ga243": 2.42, "Ga10–Ga243": 2.43, "O132–Al162": 1.86, "Al173–O215": 2.14, "O198–Al224": 2.07}, "broken_bonds_angstrom": {"O132–Al174": 2.76, "O148–Al214": 2.57, "Al180–O194": 2.82, "Al180–O215": 3.24}}, {"eV_higher": 0.09, "net_spin_moment_mu_B": 0, "new_bonds_angstrom": {"As8–Ga243": 2.55, "Ga9–Ga243": 2.57, "Ga10–Ga243": 2.69, "Al162–Ga243": 2.56}, "broken_bonds_angstrom": {"Al180–O194": 2.63, "O215–Al223": 2.57}}, {"eV_higher": 0.74, "net_spin_moment_mu_B": 0, "new_bonds_angstrom": {"As2–Ga243": 2.48, "Ga10–Ga243": 2.47, "O132–Al162": 1.82, "O158–Al231": 2.13, "Al209–Ga243": 2.59}, "broken_bonds_angstrom": {"O132–Al174": 2.68, "O138–Al209": 2.4, "O148–Al163": 2.46, "O172–Al190": 2.9}}, {"eV_higher": 1.01, "net_spin_moment_mu_B": 0, "new_bonds_angstrom": {"As2–Ga243": 2.54, "As8–Al162": 2.77, "Ga9–Ga243": 2.44, "Ga10–Ga243": 2.45, "O158–Ga243": 2.17}, "broken_bonds_angstrom": {"O148–Al214": 2.97, "O158–Al209": 3.11, "Al180–O194": 2.78, "O215–Al223": 2.61}}]}}, {"charge": "−1", "formation_energy_eV": {"HSE06": 1.84, "HISS": 2.01, "r²SCAN": 1.51}, "in_HSE06": {"net_spin_moment_mu_B": 1, "atoms": [{"atom": "Ga243", "bonds_angstrom": {"Al162": 2.508, "Ga9": 2.518, "Ga10": 2.566, "As8": 2.592}, "bond_angles_degrees": [98.0, 99.2, 99.6, 101.2, 112.4, 145.3], "iao_charge": -0.24}, {"atom": "Al180", "bonds_angstrom": {"O196": 1.918, "O225": 1.934, "O215": 1.956, "O202": 2.124, "As6": 2.485}, "iao_charge": 1.1, "iao_charge_in_the_clean_stack": 1.12}, {"atom": "O194", "bonds_angstrom": {"Al223": 1.682, "Al216": 1.683}, "bond_angles_degrees": [139.2], "iao_charge": -0.95, "iao_charge_in_the_clean_stack": -0.91}], "new_bonds_angstrom": {"As8–Ga243": 2.59, "Ga9–Ga243": 2.52, "Ga10–Ga243": 2.57, "Al162–Ga243": 2.51}, "broken_bonds_angstrom": {"Al180–O194": 2.73}, "largest_move_of_a_host_atom_angstrom": {"within 5 Å": 0.34, "beyond": 0.3}, "hirshfeld_spins": {"Ga243": 0.24, "Ga10": 0.18, "As19": 0.09, "As6": 0.07}, "hyperfine_couplings_MHz": [{"atom": "Ga10", "isotope": "Ga-69", "isotropic": 673.9, "principal_values": [613.7, 618.5, 789.6]}, {"atom": "Ga243", "isotope": "Ga-69", "isotropic": 62.8, "principal_values": [-14.7, -10.3, 213.6]}, {"atom": "As19", "isotope": "As-75", "isotropic": 129.5, "principal_values": [97.1, 100.6, 190.7]}, {"atom": "As6", "isotope": "As-75", "isotropic": 38.6, "principal_values": [12.1, 13.9, 89.7]}], "localised_orbitals": [{"eV": 0.3, "spin": "up", "filling": 1.0, "share_on_the_near_atoms": 0.64, "largest_shares": {"Ga243": 0.19, "Ga10": 0.13, "As6": 0.08, "As19": 0.07}}, {"eV": 1.12, "spin": "down", "filling": 0.0, "share_on_the_near_atoms": 0.69, "largest_shares": {"Ga243": 0.2, "Ga10": 0.18, "As19": 0.08, "As6": 0.06}}], "included_correction_for_periodic_images_eV": 0.04, "near_atoms_angstrom": {"Ga243": [-1.04, -1.34, -0.39], "Ga9": [-1.94, 0.61, 0.92], "Ga10": [0.92, -1.99, 1.14], "As2": [1.71, 1.75, -0.49], "As17": [-0.6, 2.09, 2.43], "Al162": [-0.04, -2.08, -2.57], "O158": [0.85, -0.57, -3.15], "As18": [2.28, -0.58, 2.57], "Al214": [-0.24, 0.8, -3.59], "Ga12": [0.77, 3.5, 0.94], "Ga13": [3.48, 0.92, 0.98], "O196": [-0.74, 2.37, -2.96], "O225": [-2.05, 0.35, -3.4], "As6": [-3.63, 1.62, -0.53], "Ga26": [0.81, 0.78, 3.94], "H107": [-1.87, 3.69, -0.23], "As22": [-3.35, -0.6, 2.57], "As8": [-3.01, -3.02, -0.23], "Al180": [-2.62, 2.08, -2.76], "As19": [-0.51, -3.57, 2.42], "O215": [-2.6, 3.95, -3.33], "Al216": [-1.84, 0.48, -5.88], "O202": [-4.65, 2.5, -3.22], "O194": [-2.54, 1.96, -5.48], "Al223": [-2.31, 3.6, -5.78]}}, "change of HSE06's formation energy in a cell of twice the area, eV": 0.04, "higher_forms_without_the_electronic_search": {"r²SCAN": [{"eV_higher": 0.21, "net_spin_moment_mu_B": 1, "new_bonds_angstrom": {"As2–Ga243": 2.57, "Ga9–Ga243": 2.68, "Ga10–Ga243": 2.62, "O132–Al162": 1.83, "O158–Al231": 1.98, "Al173–O215": 1.94, "O198–Al224": 1.98, "Al214–Ga243": 2.65}, "broken_bonds_angstrom": {"O132–Al174": 2.7, "O148–Al214": 2.86, "O172–Al190": 2.78, "Al180–O194": 2.98, "Al180–O215": 3.29, "O215–Al223": 2.75}}]}}, {"charge": "−2", "formation_energy_eV": {"HSE06": 2.71, "HISS": 3.05, "r²SCAN": 2.17}, "in_HSE06": {"net_spin_moment_mu_B": 0, "atoms": [{"atom": "Ga243", "bonds_angstrom": {"Ga10": 2.448, "Ga9": 2.451, "Al162": 2.461, "As8": 2.658}, "bond_angles_degrees": [96.9, 99.3, 99.3, 102.8, 106.4, 147.6], "iao_charge": -0.36}, {"atom": "O148", "bonds_angstrom": {"Al154": 1.787, "Al163": 1.873, "Al209": 1.874}, "bond_angles_degrees": [97.5, 121.7, 124.7], "iao_charge": -0.89, "iao_charge_in_the_clean_stack": -0.86}, {"atom": "Al214", "bonds_angstrom": {"O196": 1.762, "O158": 1.813, "O177": 1.821, "O225": 1.875}, "bond_angles_degrees": [84.9, 88.9, 93.0, 116.2, 124.3, 141.0], "iao_charge": 1.33, "iao_charge_in_the_clean_stack": 1.32}, {"atom": "Al180", "bonds_angstrom": {"O196": 1.931, "O225": 1.946, "O215": 1.969, "O202": 2.086, "As6": 2.477}, "iao_charge": 1.09, "iao_charge_in_the_clean_stack": 1.12}, {"atom": "O194", "bonds_angstrom": {"Al223": 1.677, "Al216": 1.679}, "bond_angles_degrees": [141.2], "iao_charge": -0.96, "iao_charge_in_the_clean_stack": -0.91}], "new_bonds_angstrom": {"As8–Ga243": 2.66, "Ga9–Ga243": 2.45, "Ga10–Ga243": 2.45, "Al162–Ga243": 2.46}, "broken_bonds_angstrom": {"O148–Al214": 2.58, "Al180–O194": 2.83}, "largest_move_of_a_host_atom_angstrom": {"within 5 Å": 0.36, "beyond": 0.39}, "localised_orbitals": [{"eV": 0.67, "spin": "both", "filling": 1.0, "share_on_the_near_atoms": 0.68, "largest_shares": {"Ga243": 0.2, "Ga10": 0.15, "As6": 0.08, "As19": 0.07}}], "included_correction_for_periodic_images_eV": 0.16, "near_atoms_angstrom": {"Ga243": [-0.96, -1.22, -0.45], "Ga9": [-1.98, 0.63, 0.79], "Ga10": [0.81, -1.98, 1.06], "As2": [1.74, 1.73, -0.49], "As17": [-0.61, 2.06, 2.4], "Al162": [-0.05, -2.04, -2.58], "O158": [0.87, -0.56, -3.23], "As18": [2.26, -0.65, 2.55], "Al214": [-0.28, 0.8, -3.58], "Ga12": [0.78, 3.48, 0.94], "Ga13": [3.49, 0.87, 1.0], "O196": [-0.76, 2.38, -2.96], "Ga26": [0.81, 0.75, 3.89], "O225": [-2.11, 0.39, -3.49], "As6": [-3.7, 1.68, -0.54], "H107": [-1.88, 3.68, -0.23], "As8": [-2.92, -3.0, -0.24], "As22": [-3.31, -0.61, 2.53], "Al209": [2.65, -0.05, -3.45], "Al180": [-2.66, 2.1, -2.75], "As19": [-0.46, -3.62, 2.45], "Al154": [2.13, 3.02, -2.52], "O148": [2.13, 1.73, -3.76], "O177": [-0.17, 0.38, -5.35], "O215": [-2.59, 3.97, -3.38], "Al216": [-1.87, 0.5, -5.86], "O202": [-4.64, 2.53, -3.25], "O194": [-2.59, 1.99, -5.57], "Al163": [2.98, 1.94, -5.41], "Al223": [-2.31, 3.63, -5.76]}}, "change of HSE06's formation energy in a cell of twice the area, eV": -0.01, "higher_forms_without_the_electronic_search": {"r²SCAN": [{"eV_higher": 0.06, "net_spin_moment_mu_B": 0, "new_bonds_angstrom": {"As2–Ga243": 2.6, "Ga9–Ga243": 2.5, "Ga10–Ga243": 2.55, "O132–Al162": 1.85, "O158–Al231": 1.9, "Al173–O215": 1.93, "O198–Al224": 1.97, "Al214–Ga243": 2.62}, "broken_bonds_angstrom": {"O132–Al174": 2.68, "O148–Al214": 2.95, "O158–Al214": 2.38, "O172–Al190": 2.83, "Al180–O194": 3.09, "Al180–O215": 3.32, "O215–Al223": 2.78}}]}}], "to_add_to_HSE06's_formation_energies_eV": {"with Ga from GaAs that is in equilibrium with the element As": 0.93, "with As from GaAs that is in equilibrium with the element Ga": -0.93}, "charges_tried_and_not_held": {"r²SCAN": {"+4": "a hole lay in the stack's own filled states, wholly or in part", "+3": "the charge or a change of bonds went elsewhere in the stack"}}, "agreement_of_the_functionals": {"formation_energies_of_one_sign": "5 of 5"}, "run_times": ["r²SCAN relaxation in our DFT code (242 atoms): 146 s on 16 vCPUs (AMD EPYC).", "search of the defect's forms with the learned potential PET-MAD, 2 runs (242 atoms): 294 to 407 s each on 16 vCPUs (Intel Xeon).", "r²SCAN single point with a search for lower states in our DFT code (242 atoms): 100 s on 32 vCPUs (AMD EPYC).", "r²SCAN rough single points on the proposed forms in our DFT code, 5 runs (242 atoms): 187 to 237 s each on 16 vCPUs (AMD EPYC, AMD EPYC 9755, Intel Xeon).", "r²SCAN relaxation in our DFT code, 47 runs (242 atoms): 13 to 37 s each on one H100.", "relaxations with a learned potential, and not DFT, 10 runs (242 atoms): 4 to 22 s each on one shared H100.", "r²SCAN single point with a search for lower states in our DFT code, 5 runs (242 atoms): 14 to 17 s each on one H100.", "HSE06 relaxation in our DFT code, 2 runs (242 to 484 atoms): 32 to 51 s each on one H200.", "HSE06 single point with a search for lower states in our DFT code (242 atoms): 48 s on one H200.", "HSE06 relaxation in our DFT code, 13 runs (242 to 484 atoms): 20 to 102 s each on one H100.", "HSE06 single point with a search for lower states in our DFT code, 10 runs (242 atoms): 45 to 68 s each on one H100.", "HISS single point with a search for lower states in our DFT code, 5 runs (242 atoms): 60 to 69 s each on one H100.", "HISS single point with a search for lower states in our DFT code (242 atoms): 74 s on one H200.", "TASK single point with a search for lower states in our DFT code, 5 runs (242 atoms): 14 to 17 s each on one H100.", "TASK single point with a search for lower states in our DFT code (242 atoms): 99 s on 32 vCPUs (AMD EPYC)."]}